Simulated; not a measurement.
{"formula": "AgTiF5", "space_group": "C2/c", "property": "lattice thermal conductivity", "of": {"temperature_K": 600}, "method": {"name": "the phonons' Boltzmann equation with three-phonon, four-phonon and isotope scattering, and wave-like tunnelling between branches, on forces from r²SCAN", "program": "The DFT code, phono3py 4.13 and FourPhonon 1.3, with our own scripts for the force constants", "known_error": "In our tests near 300 K, some in PBEsol, crystals that were too anharmonic for this method or had imaginary modes came out at 0.3 to 4 times the measured value."}, "notes": ["The crystal is taken as perfectly ordered, and any mixing of its elements on one kind of site, as in a solid solution, would usually lower the conductivity, and greatly if their masses differ widely.", "An element's sites are numbered in the order in which the structure lists them.", "Wavevectors q are in the reciprocal axes of the conventional cell.", "The remaining notes are on the crystal's structure and ground state.", "r²SCAN puts Cu's and Ag's filled d levels too high, so such a compound's gap is typically 1 to 2 eV too narrow, and can close."], "caution": "Some of these results are doubtful; see the notes after them.", "structure": {"cell": {"a": 7.769, "b": 8.137, "c": 7.632, "beta": 118.66}, "sites": [["Ag", "4a", 0, 0, 0], ["Ti", "4b", 0, 0.5, 0], ["F", "4e", 0, 0.448, 0.25], ["F", "8f", 0.0355, 0.2823, 0.9668], ["F", "8f", 0.2299, 0.0298, 0.362]], "relaxed_in": "r²SCAN", "starting_structure": "a guess, made by putting other elements into another crystal's structure, and relaxing or resizing it with learned potentials"}, "values": {"conductivity_W_per_m_K": null}, "ground_state": {"method": "r²SCAN", "program": "dft", "energy_above_hull_meV_per_atom": 3, "magnetic_order": "none"}, "notes_on_the_results": {"notes": ["The conductivity isn't settled, since in displacements as large as thermal motion's at 600 K the cubic forces are 30.2% of the harmonic ones, and we trust force constants of the lattice at rest only up to 30%. The fitted force constants give no imaginary phonon.", "Its phonons' widths are on average 69.7% of their frequencies, counting none as over 100%, where we trust this perturbation theory only up to 8%. Without four-phonon scattering, whose calculated rates are unsure once they are so high, the mean width would be 28.3%. The solution itself came to 1.05 W/(m K), as a mean over directions. That and the figures below may be far off, and count as no values. In our tests, crystals that were too anharmonic mostly came out at 0.4 to 0.9 times their measured conductivities, but CuI at 4 times. The force constants were fitted to the forces in 100 randomly displaced supercells, with Born charges found by perturbation theory with r²SCAN.", "By direction, the solution came to 1.05 W/(m K) along a, 1.20 along b and 0.85 along c, and its principal values are 0.85, 1.11 and 1.20. The lowest lies along c.", "The heat capacity is 2.61 MJ/(m³ K). In displacements as large as classical thermal motion's, the cubic forces are 30% of the harmonic ones. The strongest bonds set that figure, which says little of a loosely held atom. Over all the modes, most of which carry little heat, the phonons' widths are on average 69.7% of their frequencies, and would be 28.3% without four-phonon scattering. Four-phonon collisions make 47% of the scattering of those that carry the heat.", "Half of the heat is carried by phonons below 317 cm⁻¹, and nine tenths below 479, in a spectrum that reaches 740. Half is carried by free paths of over 0.27 nm, in modes that hold 2.6% of the heat capacity. Half is carried by phonons that are faster than 4.4 km/s, and half by those that live longer than 0.06 ps. These medians follow whichever modes still carry the heat, so more scattering can raise them.", "By frequency, in steps of 100 cm⁻¹ from zero, the shares of the heat are 13, 16, 14, 40, 8, 3 and 4%, with 1% above 700. By branch, counted from the lowest at each wavevector, the first 6 carry 2, 1, 2, 1, 1 and 1%, and the other 36 together 93%.", "These are the 8 modes with the largest shares of the heat on this mesh of 490 wavevectors, each with its number of equivalent wavevectors, its frequency, speed and lifetime, and their joint share: branch 35 at q = (0, 0, 1/7), ×2, 500 cm⁻¹, 14 km/s, 0.06 ps, 0.9%; branch 32 at q = (6/7, 1/5, −3/7), ×4, 355 cm⁻¹, 7.0 km/s, 0.08 ps, 0.7%; branch 32 at q = (5/7, 1/5, −3/7), ×4, 355 cm⁻¹, 7.0 km/s, 0.08 ps, 0.7%; branch 32 at q = (4/7, 1/5, −3/7), ×4, 355 cm⁻¹, 7.0 km/s, 0.08 ps, 0.6%; branch 32 at q = (0, 4/5, 3/7), ×4, 355 cm⁻¹, 6.9 km/s, 0.08 ps, 0.6%; branch 32 at q = (1/7, 3/5, 3/7), ×4, 356 cm⁻¹, 6.9 km/s, 0.08 ps, 0.6%; branch 3 at q = (0, 0, 1/7), ×2, 33 cm⁻¹, 3.8 km/s, 0.33 ps, 0.6%; branch 32 at q = (2/7, 3/5, −4/7), ×4, 357 cm⁻¹, 6.8 km/s, 0.08 ps, 0.6%. The modes nearest Γ also stand for the longer waves that the mesh misses, so their shares, and those of the lowest frequencies, depend on the mesh. The four-phonon rates are sampled at random, so the lifetime and share of a mode that is scattered mostly that way can be far off.", "It would be 27% higher without four-phonon scattering, the same with one isotope of each element, and the same by relaxation times, which treat every collision as resisting the flow. Tunnelling between modes gives 90% of it, or 0.95 W/(m K), which is left out of the shares of the heat above. In grains of 100 nm, whose walls scatter every phonon, it is 1.05 W/(m K), or 100% as much. That includes 0.95 W/(m K) of tunnelling, which was calculated again with the walls' scattering added to the modes' widths. Of the heat in those grains, tunnelling aside, half is carried below 317 cm⁻¹ and nine tenths below 479, and the lowest three branches carry 4%. With tunnelling, the conductivity within such a grain is 1.05 W/(m K) along a, 1.20 along b and 0.85 along c. Tunnelling isn't calculated again for the mean values without four-phonon scattering and with one isotope of each element, but is held at 0.95 W/(m K).", "By the fitted force constants, the lowest optical mode at Γ is 45 cm⁻¹, with 68% of its kinetic energy on Ag and 27% on F (22% on F2); and the lowest mode of the waves that double the cell, at the zone-boundary point q = (1, 0, 0), is 15 cm⁻¹, moving the atoms mostly along c, with 58% of its kinetic energy on Ag, 26% on F (15% on F3) and 16% on Ti. Under 40 cm⁻¹ the fit can be off by tens of cm⁻¹, and can hide a weak instability. A mode can be low because its atoms are heavy, so these shares needn't show which atom is held most loosely.", "At 600 K its phonons are strongly damped. Heat then also shifts their frequencies, which is left out, and can change the value by a third or more.", "In its harmonic spectrum, by frozen waves, a mode at Γ or on the zone's boundary is too soft, beside the calculation's noise, to be sure of its frequency or that it's real."]}, "run_times": {"this_property": ["Drawing of randomly displaced supercells: 2 s on 4 vCPUs (AMD EPYC).", "r²SCAN single point, 98 runs: from 7 s (56 atoms, 12 k-points) to 41 s (70 atoms, 9 k-points) on 16 vCPUs, summing to 31 min.", "r²SCAN single point, 6 runs (42 atoms, 9 k-points): 13 to 25 s each on 4 vCPUs (AMD EPYC), summing to 2.1 min.", "r²SCAN DFPT permittivity and Born charges with their ground state (14 atoms, 64 k-points, further k-points of its own for the field's response): 22 s on 16 vCPUs (AMD EPYC).", "phono3py and FourPhonon, phonon Boltzmann transport with three-phonon scattering and randomly sampled four-phonon processes, after a fit of force constants to given forces (14 atoms, 490 three-phonon q-points): 5.8 min on 16 vCPUs (AMD EPYC).", "Together these used 10 vCPU-hours."]}}